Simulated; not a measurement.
{"formula": "Ca2MgAu4Sn3", "space_group": "P-4m2", "property": "Mössbauer parameters", "of": {"nucleus": "197Au"}, "method": {"name": "r²SCAN", "program": "dft", "known_error": "Those of linear gold(I) were 11 to 38% too small, and those of square-planar gold(III) up to 1.9 mm/s off, most of all where the measured one is near zero."}, "notes": ["Spin–orbit coupling is left out, which can move the gradients at and beside Au and Sn. In our tests it moved some heavy elements' by next to nothing, and Bi's in Bi₂Se₃ by over half.", "The line was fitted to shifts from −1.47 to +2.45 mm/s, so one outside that range may be further off."], "caution": "Some of these results are doubtful; see the notes after them.", "structure": {"cell": {"a": 4.524, "c": 11.509}, "sites": [["Ca", "2g", 0, 0.5, 0.2631], ["Mg", "1a", 0, 0, 0], ["Au", "1c", 0.5, 0.5, 0.5], ["Au", "1d", 0, 0, 0.5], ["Au", "2g", 0, 0.5, 0.8653], ["Sn", "1b", 0.5, 0.5, 0], ["Sn", "2g", 0, 0.5, 0.636]], "relaxed_in": "r²SCAN", "starting_structure": "a calculated one from the Alexandria database"}, "values": {"sites": {"Au1": {"isomer_shift_mm_per_s": null, "quadrupole_splitting_mm_per_s": -0.71, "Vzz_1e21_V_per_m2": -6.65, "asymmetry": 0, "Vzz_axis": "along c"}, "Au2": {"isomer_shift_mm_per_s": null, "quadrupole_splitting_mm_per_s": -0.47, "Vzz_1e21_V_per_m2": -4.41, "asymmetry": 0, "Vzz_axis": "along c"}, "Au3": {"isomer_shift_mm_per_s": null, "quadrupole_splitting_mm_per_s": 2.0, "Vzz_1e21_V_per_m2": 18.8, "asymmetry": 0.17, "Vzz_axis": "at right angles to c"}}}, "ground_state": {"method": "r²SCAN", "program": "dft", "energy_above_hull_meV_per_atom": 69, "magnetic_order": "none"}, "notes_on_the_results": {"notes": ["The parameters are for atoms at rest. Velocities are for the γ ray of 77.3 keV. The splitting has the sign of eQVzz, for the ground level's tabulated quadrupole moment Q of +547 mb (Stone, IAEA, INDC(NDS)-0833, 2021). A site's number counts its element's sites in the structure's order.", "At Au1 the isomer shift comes out as +2.29 mm/s.", "At Au1, a coarser mesh of k-points changes the quadrupole splitting by 0.05 mm/s.", "At Au2 the isomer shift comes out as +2.27 mm/s.", "At Au3 the isomer shift comes out as +4.31 mm/s.", "By Löwdin's projections in the DFT code, Au1's d orbitals hold 9.67 electrons, and dxy + dx²−y² − (dxz + dyz)/2 − dz² is +0.02, with z along the axis of Vzz; Au2's d orbitals hold 9.67 electrons, and dxy + dx²−y² − (dxz + dyz)/2 − dz² is +0.03, with z along the axis of Vzz; Au3's d orbitals hold 9.69 electrons, and dxy + dx²−y² − (dxz + dyz)/2 − dz² is −0.04, with z along the axis of Vzz. These counts move charge from anions to cations, so they compare only between sites with like neighbours, and to about 0.03 electron. A positive imbalance makes Vzz more positive, but uneven p orbitals, which aren't counted, often outweigh it.", "The isomer shift is against a source in Pt, from the density at the nucleus by a straight line that is fitted to the measured shifts of 12 sites. It misses those by nearly a fifth of their range, so the shift isn't given as a value."]}, "run_times": {"this_property": ["r²SCAN single point with electric field gradients (10 atoms, 1,620 k-points): 3.3 min on 4 vCPUs (Intel Xeon).", "r²SCAN single point with electric field gradients on a coarser k-mesh as a check (10 atoms, 784 k-points): 2.4 min on 4 vCPUs (Intel Xeon).", "r²SCAN single point (10 atoms, 384 k-points): 64 s on 4 vCPUs (Intel Xeon).", "Together these used 27 vCPU-minutes."]}}